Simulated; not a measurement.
{"formula": "Er2Si2O7", "space_group": "C2/m", "property": "large polarons", "method": {"name": "r²SCAN, by Fröhlich's model and Feynman's solution of it, from the band masses, the Born charges and the vibrations at Γ", "program": "our DFT code", "known_error": "In our tests on six simple semiconductors and halides, the electrons' coupling lay within 20% of the value that follows from measurements in five (listed by Devreese, arXiv:cond-mat/0004497) and was half of it in CuCl (whose measured phonon we took from memory), and holes, edges of d or f bands and compounds of Pb, Bi or Po weren't tested; none of those tests used our PAW files with 4f in the core."}, "notes": ["With 4f held in the core, the band edges are those of the other electrons, and the real crystal may have a 4f level between them.", "Masses are in electron masses, at the polar phonons' energy from each band edge, and α is the Fröhlich coupling. The model leaves out short-range forces, which can trap a carrier whatever its α.", "Here k is in the reciprocal vectors of the cell that is given.", "The remaining notes are on the crystal's structure and ground state.", "Er is calculated as trivalent, with its 4f electrons held in the core, so their moment and levels are left out. Its PAW file is pslibrary's, regenerated with an added f projector that was set by agreement with VASP.", "The gap in r²SCAN is usually too narrow, but the 4f levels that are left out, above all Pr's and Tb's, can really lie inside a wide gap, and make the real one narrower still."], "caution": "Some of these results are doubtful; see the notes after them.", "values": {"electron_frohlich_coupling": 2.15, "electron_polaron_binding_meV": 156, "electron_polaron_mass_m_e": 0.77, "hole_frohlich_coupling": null, "hole_polaron_binding_meV": null, "hole_polaron_mass_m_e": null, "mean_longitudinal_polar_phonon_meV": 71}, "structure": {"cell": {"a": 6.809, "b": 8.89, "c": 4.724, "beta": 101.92}, "sites": [["Er", "4g", 0, 0.3069, 0], ["Si", "4i", 0.2195, 0, 0.4122], ["O", "2c", 0, 0, 0.5], ["O", "4i", 0.3826, 0, 0.7155], ["O", "8j", 0.2366, 0.1505, 0.2209]], "relaxed_in": "r²SCAN", "starting_structure": "a calculated one from the Materials Project"}, "ground_state": {"method": "r²SCAN", "program": "our DFT code", "energy_above_hull_meV_per_atom": 0, "magnetic_order_without_4f_moments": "none"}, "notes_on_the_results": {"notes": ["ε∞ is 3.05 and ε₀ is 8.45, and 1/ε∞ − 1/ε₀, as a mean over directions, is 0.209. The longitudinal polar modes that screen most lie between 33 and 139 meV. One mean stands for them only roughly.", "Electrons, at Γ: the conductivity mass is 0.50, and α uses ⟨√m⟩² = 0.51. Summed over the polar modes, α is 2.15, and with a mean phonon of 71 meV the length √(ħ/2mω) is 10.3 Å. The polaron is bound by 156 meV, and its mass is 0.77.", "Holes, at Γ: the conductivity mass is 2.9, and α uses ⟨√m⟩² = 3.5. Summed over the polar modes, α is 5.65, and with a mean phonon of 71 meV the length √(ħ/2mω) is 3.9 Å. The polaron is bound by 441 meV, and its mass is 53. With the band's anisotropy, the coupling is taken to add to the polaron's mass as α = 7.30 would in a round band. By direction and band, the masses run from about 1.2 to 6.8 or more, so one mass stands for them only roughly. The polaron's binding and mass are unsure, since so strongly coupled a carrier may well trap itself and hop, which a large polaron's model doesn't describe. None of these numbers for the holes counts as a value, since in r²SCAN another valley at the zone-boundary point k = (0, 0, 0.5), or a flat stretch of the band, lies within 0.05 eV of their edge, and the model leaves that out."]}, "run_times": {"this_property": ["Our DFT code, r²SCAN DFPT Γ-point phonons, permittivity and Born charges with their ground state (11 atoms, 75 k-points): 2.2 min on 16 vCPUs (AMD EPYC).", "Our DFT code, r²SCAN single point with band energies, 4 runs (11 atoms, 75 k-points): from 6 s (bands at 13 k-points) to 12 s (bands at 105 k-points) on 4 vCPUs (AMD EPYC), summing to 32 s.", "Together these used 38 vCPU-minutes."]}}